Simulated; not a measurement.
{"formula": "Zr6InAl", "space_group": "Pm-3", "property": "relaxed structure and formation energy", "method": {"name": "r²SCAN", "program": "dft", "known_error": "On alloys and other crystals with few anions or none in our tests, it missed measured formation enthalpies by 0.05 eV per atom and volumes by 1.5% on average. Its competing phases and elements may have used any of our builds. Put on one zero, their energies agreed within 0.13 meV per atom in nine of ten, but about one magnetic run in fifty ended in another state."}, "notes": ["A learned potential took the relaxation's first steps, and DFT finished it. No distortion of lower symmetry was looked for, except any that an order of spins or orbitals brings, so the crystal may be unstable against one.", "The hull is built from a list of measured and predicted phases of these elements, in the same method. Most of those were relaxed by a learned potential and then loosely by DFT, which in a few left the potential's cell as it was.", "In our tests the cohesive energies of 22 transition metals missed by 0.4 eV per atom on average, and a compound carries its elements' errors in proportion.", "The states at the Fermi level are averaged over about 0.1 eV.", "The formation energy is relative to ω-Zr (lower in r²SCAN than its usual form), tetragonal In and fcc Al."], "values": {"formation_energy_eV_per_atom": -0.268, "energy_above_hull_meV_per_atom": 37, "cohesive_energy_eV_per_atom": 5.28, "band_gap_eV": 0.0, "states_at_fermi_level_per_eV_per_atom": 1.13, "unenhanced_sommerfeld_coefficient_mJ_per_K2_per_mol_of_atoms": 2.66, "density_g_per_cm3": 6.54, "volume_Å3_per_atom": 21.89, "magnetic_order": "none", "dimensions_of_bonding": 3, "is_polar": false, "nearest_neighbours_Å": {"Zr–Zr": 2.77, "Zr–Al": 3.12, "Zr–In": 3.13}, "neighbours": {"Zr": "10 Zr (1 at 2.77, 1 at 2.83 and 8 at 3.43 Å), 2 Al at 3.12 Å and 2 In at 3.13 Å", "In": "12 Zr at 3.13 Å [icosahedron]", "Al": "12 Zr at 3.12 Å [icosahedron]"}, "lowest_mixture_of_other_formulas": [{"formula": "Zr12InAl3", "space_group": "P4/mmm", "share_of_atoms": 0.667, "formation_energy_eV_per_atom": -0.307, "structure_is_from": "Alexandria"}, {"formula": "Zr3In", "space_group": "Pm-3m", "share_of_atoms": 0.333, "formation_energy_eV_per_atom": -0.298, "structure_is_from": "the Materials Project"}], "energy_above_that_mixture_meV_per_atom": 36}, "structure": {"cell": {"a": 5.595}, "sites": [["Zr", "6f", 0.2526, 0, 0.5], ["In", "1a", 0, 0, 0], ["Al", "1b", 0.5, 0.5, 0.5]], "relaxed_in": "r²SCAN", "before_relaxation": {"source": "a calculated one from the Alexandria database", "space_group": "Pm-3", "cell": {"a": 5.598}, "sites": [["Zr", "6f", 0.2525, 0, 0.5], ["In", "1a", 0, 0, 0], ["Al", "1b", 0.5, 0.5, 0.5]]}}, "notes_on_the_results": {"notes": ["The crystal lies 37 meV per atom above another structure of this formula, one from Alexandria in space group P4/mmm. That structure has a formation energy of −0.304 eV per atom and 21.6 Å³ per atom, and is listed with 8 atoms in its primitive cell. On its own mesh of k-points, that structure's gap is zero in r²SCAN.", "No lower state came from starting with parallel or opposed spins. The first, coarse run had moments, which died in the relaxation."]}, "run_times": {"relaxation_and_ground_state": ["The learned potential PET-MAD, first guess at the structure, which DFT may not use (8 atoms): 11 s on 4 vCPUs (Intel Xeon).", "r²SCAN single point, 11 runs (8 atoms): from 6 s (250 k-points, light settings) to 30 s (250 k-points, spin-polarised, light settings) on 4 vCPUs, summing to 2.7 min.", "r²SCAN single point, 6 runs (16 atoms, spin-polarised, light settings): from 7 s (5×5×5 k-mesh) to 19 s (128 k-points) on 16 vCPUs, summing to 69 s.", "r²SCAN relaxation, 2 runs (8 atoms, 250 k-points, spin-polarised, 4 steps): 9 to 10 s each on 16 vCPUs (AMD EPYC).", "r²SCAN single point with band energies (8 atoms, 250 k-points, bands at 98 k-points): 13 s on 4 vCPUs (AMD EPYC).", "Together these used 36 vCPU-minutes."]}}